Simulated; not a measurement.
{"material": "amorphous Si₉₃Ca₇ oxynitride with 18% N", "nominal_atomic_percent": {"Ca": 2.53, "N": 11.5, "O": 52.4, "Si": 33.57}, "how_its_cells_were_made": "The learned potential PET-MAD-S 1.6 cooled 6 melts of about 104 atoms (starting temperature 3700 to 4400 K) at 82 to 98 K/ps, with its pressure corrected to DFT's, to 45% of their starting temperature, and then to 300 K in a few ps. VASP, in r²SCAN+rVV10 without spin, then relaxed each glass's atoms and volume at 0 K. Springs kept the hot anions from pairing. So fast a quench leaves more disorder than a real glass has, and the composition may really crystallise or unmix.", "cell": "Number 2 of 6. One cell's values scatter about the glass's.", "atoms_in_the_cell": {"Ca": 2, "N": 12, "O": 54, "Si": 35}, "structure": {"method": "A learned potential's quench, last relaxed in r²SCAN+rVV10 by our DFT code.", "cubic_cell_side_angstrom": 11.219, "positions_angstrom": {"Ca": [[9.56, 2.98, 0.59], [10.14, 10.01, 4.28]], "N": [[3.64, 10.86, 5.02], [10.99, 5.99, 8.77], [3.68, 3.55, 2.82], [1.77, 4.52, 10.16], [3.62, 1.13, 7.44], [9.59, 0.84, 10.9], [4.37, 8.12, 4.88], [10.62, 3.34, 9.8], [1.12, 11.04, 3.45], [10.98, 8.38, 10.56], [1.17, 8.75, 1.79], [8.59, 5.2, 1.86]], "O": [[8.44, 10.93, 8.67], [6.12, 3.36, 4.12], [5.3, 10.25, 0.54], [4.59, 5.38, 4.87], [7.62, 4.69, 9.0], [5.67, 1.35, 5.78], [1.65, 6.76, 3.48], [3.17, 10.69, 1.79], [8.17, 0.51, 6.19], [10.69, 5.35, 0.22], [4.23, 6.9, 7.26], [5.99, 2.42, 8.23], [7.33, 1.04, 3.79], [6.16, 6.87, 9.34], [5.83, 5.28, 2.5], [8.81, 3.28, 3.71], [1.89, 4.51, 4.74], [10.12, 3.93, 7.23], [0.87, 11.15, 0.67], [9.95, 7.46, 1.66], [6.33, 10.14, 5.28], [1.51, 1.87, 8.9], [7.17, 3.03, 1.79], [3.35, 2.41, 5.11], [10.04, 9.98, 1.55], [8.41, 2.26, 8.97], [10.53, 1.4, 2.02], [1.47, 0.81, 6.06], [10.27, 0.89, 4.56], [8.98, 6.27, 6.94], [3.68, 6.39, 9.84], [4.02, 4.4, 0.4], [10.17, 10.17, 6.77], [3.74, 8.17, 1.88], [1.36, 10.63, 8.12], [8.48, 6.62, 10.72], [6.59, 4.99, 0.04], [7.23, 4.23, 6.55], [2.25, 6.33, 0.92], [3.75, 2.92, 9.45], [8.33, 5.69, 4.54], [2.39, 2.38, 0.39], [10.31, 1.38, 7.63], [5.33, 9.91, 3.06], [5.16, 4.77, 8.21], [4.68, 0.55, 9.74], [4.87, 1.78, 0.9], [10.77, 5.14, 3.53], [1.17, 2.49, 3.44], [1.13, 9.52, 5.63], [0.34, 8.27, 7.8], [0.17, 6.01, 5.9], [6.97, 0.85, 10.76], [6.51, 6.74, 6.07]], "Si": [[0.11, 1.27, 3.46], [0.49, 9.71, 7.13], [4.08, 1.13, 5.8], [0.84, 5.67, 4.42], [4.57, 1.77, 8.69], [9.9, 2.78, 8.43], [4.77, 6.28, 8.64], [5.44, 0.55, 11.16], [9.43, 6.23, 0.77], [10.87, 8.63, 0.97], [0.1, 4.8, 10.0], [2.23, 2.87, 10.02], [2.26, 7.46, 2.09], [5.0, 4.44, 3.63], [1.62, 10.41, 1.91], [1.94, 0.88, 7.68], [8.33, 0.85, 9.86], [7.35, 2.61, 3.4], [7.73, 5.72, 6.05], [4.88, 9.62, 4.63], [6.97, 4.66, 1.55], [11.15, 7.61, 9.19], [7.21, 5.86, 10.04], [2.97, 5.45, 10.96], [3.74, 2.97, 1.15], [9.18, 4.86, 3.47], [1.94, 10.84, 4.98], [6.87, 0.43, 5.26], [10.49, 0.21, 0.84], [6.53, 3.94, 8.0], [4.42, 9.67, 1.78], [2.49, 3.2, 4.02], [9.24, 0.19, 7.34], [10.43, 5.53, 7.16], [4.88, 6.83, 5.71]]}}, "density": {"method": "The volume that VASP's r²SCAN+rVV10 gave after the learned potential's quench.", "known_error": "It was 4% from the measured density (root mean square) in 45 oxide glasses and dense films.", "g_per_cm3": 2.46}, "thermal_conductivity": {"method": "Calculated by the harmonic theory of Allen and Feldman, in r²SCAN+rVV10 without spin, by our plane-wave PAW DFT code. That relaxed the cell's atoms again at its volume, to 0.003 eV/Å, and found its force constants by perturbation theory, at 500 eV and Γ. They were interpolated to 4×4×4 wavevectors, with the long-ranged forces of the Born charges. A mode's diffusivity sums its couplings to the others by the heat flux, and we gave that sum's delta function a Gaussian's standard deviation of 1.5 meV, which is four spacings of the lower half of the modes. The modes have Bose–Einstein statistics, and the structure is frozen at every temperature. Anharmonicity, the long free paths of sound waves, any electrons' heat and a film's interfaces are left out.", "known_error": "It usually reads low, and it failed its check on films. For about 55 bulk oxide glasses at room temperature, it gave a median 0.8 of the measured value, and 0.65 to 1.1 for eight in ten. About a quarter of those were measured as diffusivities, which we multiplied by our own heat capacities. For 19 oxide and nitride films the median was 0.8 too, but that range was 0.5 to 1.6, and it predicted the changes between one laboratory's films no better than assuming none. In–Zn and In–Ga–Zn oxides read 0.45 to 0.75, and no oxide of Hf or Zr could be checked. Other temperatures are nearly unchecked, and the cold values can be much lower still, as Si₃N₄'s was at 100 K.", "at_300_k_w_per_m_k": 0.9, "along_x_y_and_z_at_300_k_w_per_m_k": [0.912, 0.746, 1.04], "by_temperature_w_per_m_k": {"100 K": 0.4, "150 K": 0.586, "200 K": 0.722, "250 K": 0.823, "300 K": 0.9, "400 K": 1.01, "500 K": 1.07, "600 K": 1.12}}, "dielectric_response": {"method": "Perturbation theory in r²SCAN+rVV10 by our DFT code, on a shifted 2×2×2 mesh, with the ions' part from the harmonic modes at Γ. One soft mode can dominate that part in a cell.", "known_error": "These weren't themselves checked against measurements. In 356 oxide cells both constants were a median 2% above those of a method in VASP, whose static constant erred by about 25% against measured oxides. That one was 1.6 to 1.8 times too high for five of nine films with much La or Zr, and only 0.4 to 0.6 of the four highest measured constants, those of Nb₂O₅, SrTa₂O₆, LaLuO₃ and a bismuth borate.", "electronic_dielectric_constant": 2.5, "static_dielectric_constant": 5.58, "mean_born_charges_e": {"Ca": 2.25, "N": -2.05, "O": -1.69, "Si": 3.18}}, "run_times": ["r²SCAN+rVV10 relaxation, perturbation theory with a field and Allen–Feldman sums in our DFT code (103 atoms): 467 s on 16 vCPUs (AMD EPYC)."]}